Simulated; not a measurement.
{"formula": "TlSbS2", "space_group": "P-1", "property": "relaxed structure and ground state", "method": {"name": "optB86b-vdW", "program": "VASP 6.6.1", "in_general": "The crystal is relaxed with density functional theory in VASP, a plane-wave PAW code, using optB86b-vdW, a nonlocal van der Waals functional, with spin. DFT starts from a learned potential's guess (PET-MAD or PET-OMat) where that lies near the starting structure, and from the starting structure too where the guess goes far. A few collinear magnetic orders are tried wherever a moment survives, and the relaxation keeps the starting symmetry unless such an order lowers it. All this is at 0 K, for perfectly ordered crystals, without zero-point energy, spin–orbit coupling or a Hubbard U. VASP gives the energies, forces and stresses, and our own optimiser moves the atoms and the cell, with the stress corrected for the finite cutoff.", "caveats": ["Spin–orbit coupling, which is left out, may narrow this gap. In our tests on 202 insulators with thallium, pooled over methods from PBE and r²SCAN to hybrids and G₀W₀, it took 0.15 eV off the gap in the median, and up to 1.0."]}, "values": {"volume_Å3_per_atom": 26.76, "density_g_per_cm3": 6.06, "formation_energy_eV_per_atom": -0.377, "band_gap_eV": 1.17, "least_direct_gap_eV": 1.18, "magnetic_order": "none"}, "structure": {"cell": {"a": 6.13, "b": 6.38, "c": 11.826, "alpha": 102.43, "beta": 97.39, "gamma": 104.91}, "sites": [["Tl", "2i", 0.0641, 0.3035, 0.1653], ["Tl", "2i", 0.396, 0.718, 0.5808], ["Sb", "2i", 0.1055, 0.2211, 0.6596], ["Sb", "2i", 0.4522, 0.784, 0.0897], ["S", "2i", 0.0843, 0.1828, 0.4056], ["S", "2i", 0.14, 0.2267, 0.885], ["S", "2i", 0.4812, 0.8073, 0.86], ["S", "2i", 0.4836, 0.7773, 0.3238]], "relaxed_in": "optB86b-vdW", "starting_structure": "a measured one from the Crystallography Open Database", "before_relaxation": {"space_group": "P-1", "cell": {"a": 6.123, "b": 6.293, "c": 11.838, "alpha": 101.34, "beta": 98.39, "gamma": 103.21}, "sites": [["Tl", "2i", 0.0616, 0.3084, 0.1619], ["Tl", "2i", 0.3944, 0.7154, 0.582], ["Sb", "2i", 0.0961, 0.2163, 0.6583], ["Sb", "2i", 0.4641, 0.7844, 0.093], ["S", "2i", 0.088, 0.18, 0.4044], ["S", "2i", 0.132, 0.221, 0.8806], ["S", "2i", 0.485, 0.811, 0.8603], ["S", "2i", 0.499, 0.778, 0.3231]]}}, "measured": ["Measured at an unlisted temperature: a = 6.123 Å, b = 6.293 Å, c = 11.838 Å, α = 101.34°, β = 98.39° and γ = 103.21° (Rey et al., Acta Crystallographica C, 1983; COD 9007704). The relaxed volume is 0.3% larger. In the measured cell, the relaxed fractional coordinates put every atom within 0.10 Å of its measured place."], "notes_on_the_results": {"notes": ["Relaxed TlSbS₂: space group P-1, 16 atoms in the primitive cell, 26.76 Å³ per atom, 6.06 g/cm³", "Neighbours: Tl1 has 7 S at 3.08 to 3.66 Å and 2 Sb at 3.72 and 3.75 Å. Tl2 has 6 S at 3.03 to 3.49 Å, 1 Sb at 3.59 Å and 1 Tl at 3.63 Å [1 more S at 3.78 Å]. Sb1 and Sb2 have 4 S at 2.44 to 2.94 Å and 1 Tl at 3.59 to 3.72 Å [SbS₄, with angles of 84 to 175°]. S1 has 2 Sb at 2.44 and 2.94 Å and 4 Tl at 3.06 to 3.49 Å. S2 and S4 have 2 Sb at 2.50 to 2.76 Å and 3 Tl at 3.03 to 3.66 Å. S3 has 2 Sb at 2.46 and 2.78 Å (93° apart) and 3 Tl (1 at 3.08, 1 at 3.18 and 1 at 3.19 Å). The shortest Sb–Sb distance is 3.76 Å.", "DFT ends in this structure both from the starting structure and from a learned potential's guess.", "Formation energy: −0.377 eV per atom, from hcp Tl (space group P6_3/mmc), rhombohedral Sb (space group R-3m) and orthorhombic S₈ (space group Fddd).", "Magnetism: no moments survive from a start with parallel spins.", "Band gap (optB86b-vdW): 1.17 eV, indirect, from a point near k = (−0.44, 0.12, 0.1) to a point near k = (−0.46, 0.05, 0.1). At their nearest, the two edges' k-points lie 0.09 Å⁻¹ apart. The least direct gap is 1.18 eV, at a point near k = (−0.44, 0.09, 0.15). Spin–orbit coupling, which is left out, may narrow this gap. In our tests on 202 insulators with thallium, pooled over methods from PBE and r²SCAN to hybrids and G₀W₀, it took 0.15 eV off the gap in the median, and up to 1.0. Here k is in the reciprocal axes of the conventional cell."]}, "run_times": {"this_calculation": ["VASP, optB86b-vdW single point, 2 runs (16 atoms, 18 k-points, spin-polarised, light settings): 3.1 to 3.4 min each on 32 vCPUs (AMD EPYC).", "The learned potential PET-OMat, finite-difference Hessian to precondition DFT's relaxation, 4 runs (16 atoms): 10 to 13 s each on 4 vCPUs (AMD EPYC), summing to 47 s.", "VASP, optB86b-vdW relaxation, 4 runs (16 atoms): from 4.1 min (8 k-points, 5 steps) to 10 min (18 k-points, 6 steps) on 32 vCPUs, summing to 31 min.", "VASP, optB86b-vdW single point with band energies (16 atoms, 24 k-points, bands at 198 k-points): 12 min on 32 vCPUs (Intel Xeon).", "Together these used 26 vCPU-hours."]}}